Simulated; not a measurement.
{"formula": "TiNbSn", "space_group": "P6_3/mmc", "property": "electric field gradients and quadrupole couplings", "method": {"name": "r²SCAN", "program": "dft", "known_error": "In our tests on 74 crystals, 83 quadrupole couplings of various elements lay typically 10% from the measured ones, and within 25% four times in five, though small ones can be far off."}, "notes": ["The gradients are for atoms at rest. Vzz is the tensor's principal value of largest size. A coupling is the size of eQVzz/h, for the isotope's tabulated quadrupole moment Q (Stone, IAEA, INDC(NDS)-0833, 2021).", "Spin–orbit coupling is left out, which can move the gradients at and beside Sn. In our tests it moved some heavy elements' by next to nothing, and Bi's in Bi₂Se₃ by over half."], "caution": "Some of these results are doubtful; see the notes after them.", "structure": {"cell": {"a": 4.756, "c": 5.635}, "sites": [["Ti", "2c", "1/3", "2/3", 0.25], ["Nb", "2a", 0, 0, 0], ["Sn", "2d", "1/3", "2/3", 0.75]], "relaxed_in": "r²SCAN", "starting_structure": "a guess, made by putting other elements into another crystal's structure, and relaxing or resizing it with learned potentials"}, "values": {"sites": {"Ti": {"Vzz_1e21_V_per_m2": 2.66, "asymmetry": 0.0, "isotope": "49Ti", "quadrupole_coupling_size_MHz": 15.9, "highest_NQR_line_MHz": 3.41}, "Nb": {"Vzz_1e21_V_per_m2": -4.83, "asymmetry": 0.0, "Vzz_axis": "along c (towards a neighbouring Nb)", "isotope": "93Nb", "quadrupole_coupling_size_MHz": 37.3, "highest_NQR_line_MHz": 6.22}, "Sn": {"Vzz_1e21_V_per_m2": 3.29, "asymmetry": 0.0}}}, "ground_state": {"method": "r²SCAN", "program": "dft", "energy_above_hull_meV_per_atom": 14, "magnetic_order": "none"}, "notes_on_the_results": {"notes": ["By Löwdin's projections, Nb's d orbitals hold 4.49 electrons, and dxy + dx²−y² − (dxz + dyz)/2 − dz² is −0.14, with z along the axis of Vzz. These counts move charge from anions to cations, so they compare only between sites with like neighbours, and to about 0.03 electron. A positive imbalance makes Vzz more positive, but uneven p orbitals, which aren't counted, often outweigh it.", "At Ti and Sn, a coarser mesh of k-points may change the gradient by up to a quarter, or by 0.04 × 10²¹ V/m² where it is small."]}, "run_times": {"this_property": ["r²SCAN single point with electric field gradients, 2 runs (6 atoms): 15 s (2,352 k-points) and 25 s (4,335 k-points) on 4 vCPUs (AMD EPYC).", "r²SCAN single point (6 atoms, 1,089 k-points): 12 s on 4 vCPUs (AMD EPYC).", "Together these used 3.5 vCPU-minutes."]}}